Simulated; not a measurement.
{"step": "SiH(CH3)2* → Si(CH3)2* + H*", "face": "Cu(111)", "about": "Part of a network of reactions for the thermal atomic layer deposition of Cu on itself. The slab was cut from the crystal at rev-vdW-DF2's lattice (a = 3.608 Å), and is 6.2 Å thick, with its lowest 50% of atoms held. In rev-vdW-DF2's tests of this slab with Cl, CO and an adatom, a finer k-mesh than the energies' moved an energy of adsorption by up to 0.02 eV (1.4%), a wider cell (where the site was the same) by 0.03 eV (2.2%), and more held layers by 0.04 eV (3.0%), where the percentages are of those energies' mean size.", "method": "Plane-wave PAW DFT in our DFT code. rev-vdW-DF2 made the structures and vibrations, from starts that learned potentials proposed, and r²SCAN+rVV10, optB88-vdW and RPBE are single points on those structures. optB88-vdW is close kin to rev-vdW-DF2, so their agreement shows little, and RPBE has no dispersion, so it binds large fragments too weakly. A star marks what is adsorbed. Each fragment is alone in its cell on a clean face, where a film that grows is crowded and rough. Energies are electronic, with no zero-point energy unless they say so. The slab is Cu64, with its lowest 32 atoms held, in a cell of 0.90 nm² by 22.5 Å, with a dipole correction. Its k-mesh is 2×2 shifted for structures and 4×4 shifted for energies, which are extrapolated from a Gaussian smearing of 0.2 eV. Each energy had a search for lower electronic states. rev-vdW-DF2's also tested for a magnet, and the other methods have spin only where it found one. Wavenumbers are with the slab held still, so by the reduced mass the stretch of a bond to one of its atoms is too low, by up to about half where that atom is much the lighter. Reactants and products are each at their lowest found, and apart, from runs that aren't among those timed here. Atoms count as bonded within 1.22 times the sum of their covalent radii plus 0.1 Å, and hollows of different stacking aren't told apart.", "search": "The learned potential PET-MAD began 18 scans and 40 guesses with the bonds half made, and refined the lowest, which it also tried at 24 other places. Another learned potential climbed from 32 copies of the lowest tops. DFT tried 4 of the lowest paths, and a lower one may exist. Moves between sites and conformers are taken to be faster than the step. One calculator jumped between all these structures, which is the likely cause of any warning on its trajectory's energy.", "known_errors": ["Against 15 barriers of small molecules on Ru, Rh, Ir and NiAl, derived from measurements (three are those of functionals that match molecular beams, one of them RPBE), the mean absolute error was 0.41 eV (46% of the mean size) in rev-vdW-DF2, 0.50 (55%) in r²SCAN+rVV10, 0.35 (39%) in optB88-vdW and 0.16 (18%) in RPBE. On average rev-vdW-DF2 put the 7 from the gas 0.56 eV (77%) too low, the 5 splittings on the surface 0.29 eV (31%) too low and the 3 recombinations 0.28 eV (22%) too high. In rev-vdW-DF2, 29 differences between them of over 0.2 eV (0.87 on average) were 58% off, and 86% had the right sign. So rev-vdW-DF2 missed our pass mark (0.2 eV and 25%, with differences under 50% off and 85% right in sign). RPBE met it. Trends between faces are barely tested. No measured case had a halogen, a precursor or a large ligand, or was on Mo or a silicide.", "A random 162 steps were searched again on PET-MAD alone, about three times as hard and from another seed. In rev-vdW-DF2 its top was over 0.1 eV lower (about 14% of a typical barrier) in 24, and that much higher in 11. Only 10 of the lower ones were converged saddles that lead to the products, and those were at most 0.5 eV lower.", "As a test of the program alone, VASP made r²SCAN+rVV10 single points on the same structures for 1099 steps of smaller fragments without spin. Its barriers differed from our DFT code's by a mean 0.004 eV (0.6% of their mean size), and by at most 0.03."], "outcome": "The top is a saddle that was converged on DFT's forces, with a negative curvature along its mode. DFT relaxations from its two sides gave the structures before and after it. Those could stop at 0.05 eV/Å, so either may be a shelf and no true minimum.", "top_above_the_reactants_eV": {"rev-vdW-DF2": 0.34, "r²SCAN+rVV10": 0.33, "optB88-vdW": 0.39, "RPBE": 0.37, "range": "0.06 eV, 17% of their mean size (0.06 eV without RPBE)"}, "reaction_energy_eV": {"rev-vdW-DF2": 0.13, "r²SCAN+rVV10": 0.1, "optB88-vdW": 0.17, "RPBE": 0.13, "range": "0.07 eV, 53% of their mean size (0.07 eV without RPBE)", "signs": "agree"}, "rates": {"about": "By transition-state theory, at kT/h over the highest in free energy of the top and the two sides, with no tunnelling, diffusion or count of equivalent paths. Where two fragments meet, a constant is per site, and is to be multiplied by both coverages. The adsorbate's atoms vibrate harmonically on a rigid slab, with imaginary modes and those under 50 cm⁻¹ raised to that, which understates the entropy of what is loosely bound.", "°C": [200, 300, 400], "forward": {"rev-vdW-DF2_zero_point_change_to_the_top_eV": -0.1, "rev-vdW-DF2_prefactor_over_the_top_at_300_°C_per_s": "2.2e+13", "log10_rate_constant_per_s": {"rev-vdW-DF2": [10.7, 11.3, 11.7], "r²SCAN+rVV10": [10.8, 11.3, 11.7], "optB88-vdW": [10.2, 10.8, 11.3], "RPBE": [10.4, 11.0, 11.4], "range": [0.6, 0.5, 0.4], "range_without_RPBE": [0.6, 0.5, 0.4]}}, "backward": {"rev-vdW-DF2_zero_point_change_to_the_top_eV": -0.05, "rev-vdW-DF2_prefactor_over_the_top_at_300_°C_per_s": "8.4e+12", "log10_rate_constant_per_s": {"rev-vdW-DF2": [11.2, 11.6, 11.8], "r²SCAN+rVV10": [11.0, 11.4, 11.7], "optB88-vdW": [11.1, 11.5, 11.8], "RPBE": [10.9, 11.3, 11.6], "range": [0.3, 0.3, 0.2], "range_without_RPBE": [0.2, 0.2, 0.1]}}}, "in_rev-vdW-DF2": {"apart": {"SiH(CH3)2*": "Si to 2 Cu; H to 1 Cu", "Si(CH3)2*": "Si to 3 Cu", "H*": "H to 3 Cu"}, "along_the_path": {"before": {"eV_against_the_top_on_the_structures_mesh": -0.32, "parting_Si5–H6_Å": 1.61, "bonded": "Si to 2 Cu; H to 1 Cu"}, "top": {"eV_against_the_top_on_the_structures_mesh": 0.0, "parting_Si5–H6_Å": 2.21, "bonded": "Si to 3 Cu; H to 1 Cu"}, "after": {"eV_against_the_top_on_the_structures_mesh": -0.16, "parting_Si5–H6_Å": 3.24, "bonded": "Si to 3 Cu; H to 3 Cu"}}, "at_the_top": {"bonds_to_the_slab_Å": {"Si5–Cu(s)": [2.32, 2.35, 2.79], "H6–Cu(s)": [1.62]}, "own_bonds_Å": {"C1–Si5": 1.89, "Si5–C7": 1.89}, "bader_charge_e": 0.1, "bader_charges_e": {"C1": -0.71, "Si5": 1.66, "C7": -0.71}, "work_function_eV": {"clean": 5.02, "with_it": 4.3}, "d_band_centre_of_the_bonded_atoms_when_clean_eV": -2.44, "largest_move_of_a_slab_atom_Å": 0.09, "wavenumbers_cm-1": "565i 45 70 86 103 129 147 182 202 281 346 640 649 691 721 731 843 1215 1227 1369 1377 1381 1390 1399 2917 2919 2992 2994 3004 3015", "structure_Å": "C1 0.00 0.00 3.19; H2 -0.57 -0.71 3.81; H3 0.44 0.76 3.86; H4 0.82 -0.54 2.69; Si5 -1.16 0.86 1.97; H6 -2.53 -0.71 1.23; C7 -2.48 1.65 3.08; H8 -3.32 2.10 2.54; H9 -2.87 0.90 3.79; H10 -1.99 2.45 3.67; Cu(s) -1.52 -0.35 0.02; Cu(s) -2.78 1.93 -0.03; Cu(s) -0.23 1.90 0.08"}}, "run_times": ["a search for a fragment's poses with the learned potential PET-MAD (74 atoms): 561 s on 16 vCPUs (Intel Xeon).", "a search for a step's saddles with the learned potential PET-MAD (74 atoms): 349 s on 16 vCPUs (AMD EPYC).", "rev-vdW-DF2 search for a saddle and its ends in our DFT code, with the learned potential PET-MAD choosing the steps, 2 runs (74 atoms): 728 to 933 s each on 16 vCPUs (Intel Xeon).", "rev-vdW-DF2 relaxation of a slab in our DFT code (64 atoms): 33 s on 16 vCPUs (AMD EPYC).", "rev-vdW-DF2 single point on a slab in our DFT code, with a search for lower electronic states, 3 runs (64 to 74 atoms): 61 to 421 s each on 16 vCPUs (AMD EPYC, Intel Xeon).", "r²SCAN+rVV10 single point on a slab in our DFT code, with a search for lower electronic states, 2 runs (64 to 74 atoms): 156 to 273 s each on 16 vCPUs (AMD EPYC).", "optB88-vdW single point on a slab in our DFT code, with a search for lower electronic states, 2 runs (64 to 74 atoms): 51 to 129 s each on 16 vCPUs (AMD EPYC, Intel Xeon).", "RPBE single point on a slab in our DFT code, with a search for lower electronic states, 2 runs (64 to 74 atoms): 42 to 117 s each on 16 vCPUs (AMD EPYC, Intel Xeon).", "searches for saddles and their ends with a learned potential, and not DFT (74 atoms): 13 s on one shared H100.", "rev-vdW-DF2 force constants of an adsorbate by finite differences in our DFT code, 2 runs (74 atoms): 446 to 931 s each on 16 vCPUs (AMD EPYC, Intel Xeon)."]}